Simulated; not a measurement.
{"formula": "MnFeCoGa", "space_group": "F-43m", "property": "Bader charges", "method": {"name": "r²SCAN, with Bader's analysis of the density", "program": "our DFT code", "known_error": "In our tests on over 100 crystals, our DFT code's and VASP's mean charges of an element differed by 0.01 e in the median, and by about 0.3 e at most, in perchlorates, where our DFT code's match a calculation with all the electrons."}, "notes": ["A Bader charge is not an oxidation state: in a salt it's usually smaller, and in an alloy it also counts how the atoms share the space.", "Our own script averages the atoms' charges, and gives any maximum of the density on a bond between two like atoms of a non-metal or metalloid to those atoms.", "Electrons between the atoms, as in an electride, count as an atom's unless the density has a maximum there.", "The remaining notes are on the crystal's structure and ground state.", "r²SCAN puts the magnetic metals Cr, Fe and Co too low in energy beside many of their compounds, so one that has been made can seem unstable, most of all where that element is among its competing phases.", "r²SCAN can give a metal moments that are too large, or that the real one lacks, and can choose the wrong order."], "caution": "The crystal's structure or ground state is in some doubt; see the notes after the results.", "structure": {"cell": {"a": 5.79}, "sites": [["Mn", "4a", 0, 0, 0], ["Fe", "4c", 0.25, 0.25, 0.25], ["Co", "4d", 0.75, 0.75, 0.75], ["Ga", "4b", 0.5, 0.5, 0.5]], "relaxed_in": "r²SCAN", "starting_structure": "a calculated one from the Materials Project"}, "values": {"mean_charges_e": {"Mn": 0.44, "Fe": -0.06, "Co": -0.36, "Ga": -0.02}, "mean_basin_volumes_Å3": {"Mn": 11.0, "Fe": 12.2, "Co": 12.6, "Ga": 12.8}}, "ground_state": {"method": "r²SCAN", "program": "our DFT code", "energy_above_hull_meV_per_atom": 161, "magnetic_order": "antiferromagnetic", "kind_of_order_is_decided_in_this_method": false}, "notes_on_the_results": {"notes": ["The remaining notes are on the crystal's structure and ground state.", "The magnetic order is undecided, since the lowest states are too close to rank with confidence.", "The pattern of the opposed spins is in doubt, since the order that was lowest in rougher runs seems to lack a change of structure by which the ground state gained.", "In its magnetic order, a distortion shifts atoms by up to 0.05 Å, which is averaged out in the structure that is given."]}, "run_times": {"this_property": ["Our DFT code, r²SCAN single point with Bader charges (8 atoms, 2,048 k-points, spin-polarised): 44 s on 16 vCPUs (AMD EPYC)."]}}